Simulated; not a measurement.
{"series": "OH on the dangling bonds in a stack of Al₂O₃ on cation-terminated In₀.₅Ga₀.₅As(001)", "what_changes": "the site", "about": "These values are gathered from the members' own records, and the series may have further members that aren't given here. A pair of members is compared in the methods that have both. The methods disagree on it if two put it in opposite orders, each by more than any stated margin, and it's otherwise too close to tell if one is within that margin. Signs are counted likewise. A percentage is null where the mean size is within the margin. Agreement between methods doesn't show that they're right.", "quantities": [{"quantity": "the binding energy against the free atoms or radicals, in eV, with the Fermi level at mid-gap in In₀.₅Ga₀.₅As", "methods_and_checks": ["Plane-wave PAW DFT, with waves that fade out about a cutoff of 510 eV and end at 561, the one k-point (¼, ¼, ¼) and 0.01 eV of Gaussian smearing. The meta-GGA r²SCAN and the screened hybrid HSE06 each relaxed all the atoms, at a fixed lattice. The learned potential PET-MAD proposed the forms. Each defect is in its lowest held charge, and a group such as OH is whole unless a note says otherwise. A layer's band edges are calculated apart, in the same functional on a k-mesh, and lined up by the potential at its inner atoms. They are the bulk material's, and lack a thin layer's confinement, though a monolayer's are those of the lone sheet. A crystal's have r²SCAN's shift from spin–orbit coupling, which nothing else has, and a glass's lie in the tails of its bands. Against 10 measured activation energies of H₂'s reaction with dangling bonds and of the H's loss, with zero-point terms, HSE06 was 0.35 eV off on average (16% of their size). That missed our marks, but beat predicting no change between like cases. The others' mean misses were: HISS 0.36 eV (17%), r²SCAN 0.39 eV (18%). At the Si and Ge of a channel, its barriers counted from H₂ in the gas were on average 0.33 eV too low (21%), and its energies to free an H atom 0.48 eV too high (18%). Some of the measured barriers count from H₂ dissolved in the oxide, which could move that first error by 0.1 eV (6%) either way. Those are all in Si, SiGe, SiC or SiO₂, and no other material's, passivant's or step's energy was checked. r²SCAN's anharmonic X–H stretches were on average 2.6% from 12 measured ones, some of them on free surfaces. That failed our check, as it did no better between like cases than predicting no change. Against 10 measured levels of dangling bonds at Si and SiC under SiO₂, HSE06 was 0.58 eV off on average (28% of the gap). That failed our check, as it did no better between like cases than predicting no change. On Si its +1/0 levels were on average 0.31 eV too low (28%), and its 0/−1 levels 0.13 eV too high (12%). On SiC those of a C adatom over a second-layer C, which may not be the measured centre, were 2.01 eV too high (62%). Against 46 measured levels of main-group defects in bulk crystals, placed in the middle of such stacks' channels, HSE06 gave a value for 43, and was 0.13 eV off on average (7% of the gap). That missed our marks, but beat predicting no change between like cases. Against 24 measured levels of transition metals placed likewise, HSE06 was 0.18 eV off on average (13% of the gap). That passed our check. Against 9 measured levels in insulators, which are less surely assigned, HSE06 gave a value for 7, and was 0.54 eV off on average (8% of the insulator's calculated gap), mostly too low. That missed our marks, but beat predicting no change between like cases. Against 36 measured valence offsets at insulators, HSE06 was 0.73 eV off on average (36% of their size), mostly too low. That missed our marks, but beat predicting no change between like cases. HSE06's isotropic hyperfine couplings were a median of 22% from 9 measured ones. That missed our marks, but beat predicting no change between like cases. For Al₂O₃ on cation-terminated In₀.₅Ga₀.₅As(001), the HSE06 barrier for holes from In₀.₅Ga₀.₅As into amorphous Al₂O₃, as a mean over its interfaces, is 0.50 eV (19%) under one laboratory's measurement. For Al₂O₃ on cation-terminated In₀.₅Ga₀.₅As(001), the HSE06 barrier for electrons from the valence edge of In₀.₅Ga₀.₅As into amorphous Al₂O₃, as a mean over its interfaces, is 0.08 eV (2%) under the median of 2 laboratories' measurements. On Al₂O₃ on cation-terminated In₀.₅Ga₀.₅As(001): The disorder of so small a cell leaves a built-in field of about 0.5 V/nm in the film, in HSE06, which shifts its levels with depth."], "members": [{"member": "a dangling bond on Ga, backed by two As and one O, at H114, 0.4 Å into the In₀.₅Ga₀.₅As from interface 1, the upper cation-terminated (001) face of In₀.₅Ga₀.₅As under Al₂O₃", "note": "At mid-gap HSE06 has the charge +1 when bare, and 0 with the passivant. The stack was built round an H atom at this site, so a larger passivant may have less room than one that was there as the insulator grew.", "HSE06": 3.48, "HISS": 3.57, "r²SCAN": 3.76}, {"member": "a dangling bond on Ga, backed by two As and one O, at H122, 0.3 Å into the In₀.₅Ga₀.₅As from interface 2, the lower cation-terminated (001) face of In₀.₅Ga₀.₅As under Al₂O₃", "note": "At mid-gap HSE06 has the charge +1 when bare, and 0 with the passivant. The stack was built round an H atom at this site, so a larger passivant may have less room than one that was there as the insulator grew. In HSE06 the passivant isn't only a cap, as it also bonds to other atoms: in charge 0, Al258. Such a charge's energies aren't those of one bond.", "HSE06": 3.41, "HISS": 3.54, "r²SCAN": 3.7}], "agreement": {"margin": 0.05, "all methods": {"on_each_member's_sign": {"agree": 2, "disagree": 0}, "on_each_pair's_order": {"agree": 0, "disagree": 0, "too_close_to_tell": 1}}, "HISS against HSE06": {"on_each_member's_sign": {"agree": 2, "disagree": 0}, "on_each_pair's_order": {"agree": 0, "disagree": 0, "too_close_to_tell": 1}, "mean_difference": 0.11, "mean_absolute_difference_as_percent_of_the_mean_size": 3.2, "mean_absolute_difference_in_changes_between_members_as_percent_of_their_mean_size": 57.1}, "r²SCAN against HSE06": {"on_each_member's_sign": {"agree": 2, "disagree": 0}, "on_each_pair's_order": {"agree": 1, "disagree": 0}, "mean_difference": 0.285, "mean_absolute_difference_as_percent_of_the_mean_size": 8.3, "mean_absolute_difference_in_changes_between_members_as_percent_of_their_mean_size": 14.3}}}, {"quantity": "the energy that passivation takes up, in eV, with atoms exchanged with their elements and the Fermi level at mid-gap in In₀.₅Ga₀.₅As", "methods_and_checks": ["Plane-wave PAW DFT, with waves that fade out about a cutoff of 510 eV and end at 561, the one k-point (¼, ¼, ¼) and 0.01 eV of Gaussian smearing. The meta-GGA r²SCAN and the screened hybrid HSE06 each relaxed all the atoms, at a fixed lattice. The learned potential PET-MAD proposed the forms. Each defect is in its lowest held charge, and a group such as OH is whole unless a note says otherwise. A layer's band edges are calculated apart, in the same functional on a k-mesh, and lined up by the potential at its inner atoms. They are the bulk material's, and lack a thin layer's confinement, though a monolayer's are those of the lone sheet. A crystal's have r²SCAN's shift from spin–orbit coupling, which nothing else has, and a glass's lie in the tails of its bands. Against 10 measured activation energies of H₂'s reaction with dangling bonds and of the H's loss, with zero-point terms, HSE06 was 0.35 eV off on average (16% of their size). That missed our marks, but beat predicting no change between like cases. The others' mean misses were: HISS 0.36 eV (17%), r²SCAN 0.39 eV (18%). At the Si and Ge of a channel, its barriers counted from H₂ in the gas were on average 0.33 eV too low (21%), and its energies to free an H atom 0.48 eV too high (18%). Some of the measured barriers count from H₂ dissolved in the oxide, which could move that first error by 0.1 eV (6%) either way. Those are all in Si, SiGe, SiC or SiO₂, and no other material's, passivant's or step's energy was checked. r²SCAN's anharmonic X–H stretches were on average 2.6% from 12 measured ones, some of them on free surfaces. That failed our check, as it did no better between like cases than predicting no change. Against 10 measured levels of dangling bonds at Si and SiC under SiO₂, HSE06 was 0.58 eV off on average (28% of the gap). That failed our check, as it did no better between like cases than predicting no change. On Si its +1/0 levels were on average 0.31 eV too low (28%), and its 0/−1 levels 0.13 eV too high (12%). On SiC those of a C adatom over a second-layer C, which may not be the measured centre, were 2.01 eV too high (62%). Against 46 measured levels of main-group defects in bulk crystals, placed in the middle of such stacks' channels, HSE06 gave a value for 43, and was 0.13 eV off on average (7% of the gap). That missed our marks, but beat predicting no change between like cases. Against 24 measured levels of transition metals placed likewise, HSE06 was 0.18 eV off on average (13% of the gap). That passed our check. Against 9 measured levels in insulators, which are less surely assigned, HSE06 gave a value for 7, and was 0.54 eV off on average (8% of the insulator's calculated gap), mostly too low. That missed our marks, but beat predicting no change between like cases. Against 36 measured valence offsets at insulators, HSE06 was 0.73 eV off on average (36% of their size), mostly too low. That missed our marks, but beat predicting no change between like cases. HSE06's isotropic hyperfine couplings were a median of 22% from 9 measured ones. That missed our marks, but beat predicting no change between like cases. For Al₂O₃ on cation-terminated In₀.₅Ga₀.₅As(001), the HSE06 barrier for holes from In₀.₅Ga₀.₅As into amorphous Al₂O₃, as a mean over its interfaces, is 0.50 eV (19%) under one laboratory's measurement. For Al₂O₃ on cation-terminated In₀.₅Ga₀.₅As(001), the HSE06 barrier for electrons from the valence edge of In₀.₅Ga₀.₅As into amorphous Al₂O₃, as a mean over its interfaces, is 0.08 eV (2%) under the median of 2 laboratories' measurements. On Al₂O₃ on cation-terminated In₀.₅Ga₀.₅As(001): The disorder of so small a cell leaves a built-in field of about 0.5 V/nm in the film, in HSE06, which shifts its levels with depth."], "members": [{"member": "a dangling bond on Ga, backed by two As and one O, at H114, 0.4 Å into the In₀.₅Ga₀.₅As from interface 1, the upper cation-terminated (001) face of In₀.₅Ga₀.₅As under Al₂O₃", "note": "At mid-gap HSE06 has the charge +1 when bare, and 0 with the passivant. The stack was built round an H atom at this site, so a larger passivant may have less room than one that was there as the insulator grew.", "HSE06": -3.09, "HISS": -3.34, "r²SCAN": -3.31}, {"member": "a dangling bond on Ga, backed by two As and one O, at H122, 0.3 Å into the In₀.₅Ga₀.₅As from interface 2, the lower cation-terminated (001) face of In₀.₅Ga₀.₅As under Al₂O₃", "note": "At mid-gap HSE06 has the charge +1 when bare, and 0 with the passivant. The stack was built round an H atom at this site, so a larger passivant may have less room than one that was there as the insulator grew. In HSE06 the passivant isn't only a cap, as it also bonds to other atoms: in charge 0, Al258. Such a charge's energies aren't those of one bond.", "HSE06": -3.02, "HISS": -3.31, "r²SCAN": -3.25}], "agreement": {"margin": 0.05, "all methods": {"on_each_member's_sign": {"agree": 2, "disagree": 0}, "on_each_pair's_order": {"agree": 0, "disagree": 0, "too_close_to_tell": 1}}, "HISS against HSE06": {"on_each_member's_sign": {"agree": 2, "disagree": 0}, "on_each_pair's_order": {"agree": 0, "disagree": 0, "too_close_to_tell": 1}, "mean_difference": -0.27, "mean_absolute_difference_as_percent_of_the_mean_size": 8.8, "mean_absolute_difference_in_changes_between_members_as_percent_of_their_mean_size": 57.1}, "r²SCAN against HSE06": {"on_each_member's_sign": {"agree": 2, "disagree": 0}, "on_each_pair's_order": {"agree": 1, "disagree": 0}, "mean_difference": -0.225, "mean_absolute_difference_as_percent_of_the_mean_size": 7.4, "mean_absolute_difference_in_changes_between_members_as_percent_of_their_mean_size": 14.3}}}]}